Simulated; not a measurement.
{"material": "amorphous Al₂O₃", "defect": "Pt in place of Al", "method": "These results are calculated by density functional theory, in the hybrid HSE06 unless a key names another functional. The film is modelled by 6 periodic cells, with no surface, which were chosen from 8 for a low energy and a wide gap. First the learned potential PET-MAD-S 1.6 quenched them from the melt at about 60 K/ps, with springs to keep hot anions from pairing. r²SCAN then aged each by keeping whichever of over 100 local disturbances lowered it, and r²SCAN+rVV10 relaxed it to zero stress. Plain r²SCAN then relaxed its atoms once more. Each site is a random Al atom of a cell. The film only relaxes about the defect, and isn't melted or annealed with it, so an impurity that was there during growth may be bonded otherwise. Our plane-wave PAW DFT code relaxed each charge at fixed volume and spin, first in r²SCAN (500 eV) from distorted starts and from the neighbouring charges' structures, and then in HSE06 (450 eV) from the best of those, at the k-point (¼, ¼, ¼), with Γ too for the band edges. Spin–orbit coupling and zero-point motion are left out. Charged cells have Kumagai and Oba's correction, and vertical levels that of Gake et al., both in our own code, with the film's dielectric constants from perturbation theory in r²SCAN, at Γ in one to three of its cells.", "known_error": "In our tests, mostly on vacancies, H and main-group guests in oxides and nitrides, a site's thermodynamic level in HSE06 moved by 0.05 eV in VASP at the same structures (root mean square), by 0.2 in a cell four times as large, and by 0.2 with 60% more starts, which moved a mean of six sites by 0.1. Most hardly moved, and a few by 1 eV or more. Those starts moved HSE06's vertical levels by 0.4 eV, and formation energies in both HSE06 and r²SCAN by 0.2, apart from two sites in Si₃N₄. Where we compared them, HSE06's gaps of such cells lay from about 1.5 eV under measured ones (SiO₂ and AlN) to about 1 over (Nb₂O₅), so whether a level near an edge is in a real film's gap isn't settled.", "check_against_measurements": "In HSE06, eleven vertical levels in amorphous oxides were 0.9 eV from measured absorption, photoemission and detrapping energies (root mean square), which misses our bar of 0.6, though an absorption also has the attraction that these leave out. The error in a change was 1.2 eV, against 2.1 for predicting none. HSE06's thermodynamic levels in two silicate glasses failed against redox potentials in melts: under 80% of pairs were in order, and changes were worse than predicting none. A melt compensates each charge and these cells don't, and the errors follow the defect's charge, by about 1 eV for each unit.", "definitions": "A level is the Fermi level at which two relaxed charges are equal in energy, whatever barrier lies between them. A vertical level keeps the atoms of its first charge, and has no attraction between electron and hole. Each method's edges are its own highest filled and lowest empty levels of the same cell with nothing added. They can be tail states, and they and the film's own traps can lie on the miscoordinated atoms that a fast quench leaves. U is the level at which a charge gains an electron less that at which it loses one. It is given only at sites where every carrier is on or beside the defect, and the spin on the Pt changes in both steps with no bond between anions made or broken, so its mean needn't be the difference of the mean levels. A carrier counts as spread if under about half of it lies in a sphere of 15 atoms' volume. So small a cell can't hold a shallow, hydrogen-like state. A state with no unpaired electron is spin-restricted. Each method has its own state of each charge, which is the lowest that it found, except that one with a spread carrier has to be 0.7 eV lower to count, and one with a carrier trapped elsewhere 0.5 eV. Charges that weren't tried can be lower, as the film itself can trap further carriers. A bond is any contact within 0.45 Å of the covalent radii's sum that no third atom bridges at over 80°. Formation energies have the Fermi level at the method's own valence edge, and exchange atoms with fcc Pt and fcc Al. They leave out what the glass itself gained, where undoing the defect shows a gain. If the Pt held all the change, its formal valence would be the charge plus 3. An atom's spin or share is that in its Voronoi cell.", "charges_tried": ["+1", "0", "−1", "−2", "−3"], "site": "4 of 6", "place_angstrom": [8.38, 10.27, 3.46], "bonds_of_the_Al_that_was_there_in_r2scan": "O at 1.79, O at 1.80, O at 1.94, O at 1.94, O at 1.96 Å", "the_host_cells_atoms_by_number_of_bonds_in_r2scan": {"Al": {"4": 21, "5": 19, "6": 4}, "O": {"2": 3, "3": 55, "4": 8}}, "structure_before_relaxing_made_from_the_r2scan_host": {"lattice_angstrom": [[10.424, -0.027, -0.093], [-0.027, 10.313, 0.183], [-0.093, 0.183, 10.787]], "positions_angstrom": {"Al1": [9.85, 7.89, 7.23], "Al2": [8.18, 6.14, 5.24], "Al3": [0.93, 5.05, 7.98], "Al4": [5.69, 5.9, 3.45], "Al5": [1.79, 2.8, 6.66], "Al6": [2.08, 7.62, 9.2], "Al7": [0.08, 8.21, 1.06], "Al8": [9.79, 3.28, 1.02], "Al9": [8.71, 2.98, 4.95], "Al10": [10.12, 2.55, 9.22], "Al11": [8.47, 6.77, 2.45], "Al12": [10.08, 0.54, 0.66], "Al13": [3.24, 4.98, 10.33], "Al14": [7.33, 9.26, 1.21], "Al15": [2.07, 2.69, 1.3], "Al16": [3.7, 8.1, 3.71], "Al17": [0.57, 10.31, 8.27], "Al18": [4.55, 8.71, 7.82], "Al19": [1.11, 3.77, 4.0], "Al20": [7.0, 4.53, 1.14], "Al21": [7.27, 2.22, 7.83], "Al22": [0.56, 6.94, 4.16], "Al23": [3.09, 0.66, 7.78], "Al24": [1.94, 8.87, 6.0], "Al25": [5.42, 0.74, 9.89], "Al26": [2.8, 9.81, 0.2], "Al27": [8.32, 0.25, 6.35], "Al28": [4.83, 7.76, 10.85], "Al29": [5.78, 5.76, 9.36], "Al30": [1.36, 9.85, 2.83], "Al31": [8.49, 5.01, 8.98], "Al32": [4.83, 2.98, 2.82], "Al33": [5.96, 4.3, 5.68], "Al34": [7.58, 2.14, 2.01], "Al35": [8.29, 9.9, 9.42], "Al36": [4.92, 10.07, 2.38], "Al37": [0.58, 5.84, 0.12], "Al38": [6.44, 8.54, 5.09], "Al39": [7.16, 7.53, 7.83], "Al40": [3.32, 6.19, 6.44], "Al41": [2.79, 5.4, 2.52], "Al42": [4.75, 3.17, 8.2], "Al43": [2.83, 1.24, 3.98], "O44": [5.56, 4.17, 3.92], "O45": [1.97, 10.01, 4.57], "O46": [4.52, 1.31, 3.33], "O47": [7.72, 4.46, 5.35], "O48": [6.88, 5.97, 2.14], "O49": [10.33, 3.52, 5.09], "O50": [4.58, 10.24, 8.76], "O51": [5.96, 8.41, 6.79], "O52": [3.22, 9.2, 2.4], "O53": [8.24, 1.85, 3.64], "O54": [3.39, 2.39, 7.51], "O55": [9.81, 0.73, 9.14], "O56": [4.82, 5.53, 5.99], "O57": [9.09, 9.28, 0.43], "O58": [5.7, 8.5, 1.32], "O59": [8.51, 8.28, 8.72], "O60": [3.24, 8.37, 10.4], "O61": [0.69, 3.5, 2.28], "O62": [7.19, 5.14, 10.3], "O63": [3.4, 7.29, 7.88], "O64": [0.7, 7.7, 10.39], "O65": [2.95, 3.34, 10.73], "O66": [8.33, 1.98, 6.3], "O67": [3.35, 9.64, 6.79], "O68": [8.52, 3.22, 8.68], "O69": [0.81, 8.07, 2.81], "O70": [9.85, 5.92, 7.98], "O71": [3.28, 3.71, 2.51], "O72": [7.43, 0.41, 7.87], "O73": [9.67, 6.57, 1.18], "O74": [8.33, 7.39, 6.39], "O75": [7.07, 5.76, 8.03], "O76": [0.75, 3.31, 8.11], "O77": [4.43, 4.73, 8.86], "O78": [4.77, 5.8, 0.14], "O79": [2.07, 4.93, 6.65], "O80": [6.86, 10.19, 10.44], "O81": [9.73, 9.74, 6.96], "O82": [2.08, 0.24, 9.22], "O83": [9.32, 6.28, 3.92], "O84": [8.41, 3.87, 1.92], "O85": [2.13, 5.55, 0.95], "O86": [8.74, 1.76, 0.73], "O87": [8.11, 8.49, 2.66], "O88": [1.13, 9.77, 0.95], "O89": [5.97, 3.09, 6.9], "O90": [7.7, 9.79, 5.05], "O91": [1.84, 5.76, 9.33], "O92": [1.09, 8.53, 7.98], "O93": [2.3, 2.68, 4.87], "O94": [6.9, 0.36, 2.12], "O95": [0.58, 2.12, 0.19], "O96": [2.08, 1.26, 2.37], "O97": [9.89, 4.59, 10.34], "O98": [0.5, 7.74, 5.73], "O99": [5.18, 9.02, 3.98], "O100": [2.96, 7.53, 5.2], "O101": [1.43, 1.04, 6.93], "O102": [5.89, 2.27, 9.2], "O103": [5.72, 7.63, 9.23], "O104": [1.58, 5.5, 3.81], "O105": [10.02, 0.15, 2.51], "O106": [4.37, 0.39, 0.47], "O107": [6.69, 6.85, 4.54], "O108": [6.06, 3.04, 1.57], "O109": [4.11, 6.49, 2.99], "Pt110": [8.38, 10.27, 3.46]}}, "gap_in_hse06_ev": 5.44, "gap_in_r2scan_ev": 4.34, "levels": [{"charges": "+1/0", "above_valence_edge_in_hse06_ev": 0.78, "below_conduction_edge_in_hse06_ev": 4.66, "above_valence_edge_in_r2scan_ev": 0.15}, {"charges": "0/−1", "above_valence_edge_in_hse06_ev": 1.87, "below_conduction_edge_in_hse06_ev": 3.56, "above_valence_edge_in_r2scan_ev": 1.22}, {"charges": "−1/−2", "above_valence_edge_in_hse06_ev": 3.69, "below_conduction_edge_in_hse06_ev": 1.75, "above_valence_edge_in_r2scan_ev": 2.78}, {"charges": "−2/−3", "above_valence_edge_in_hse06_ev": 4.01, "below_conduction_edge_in_hse06_ev": 1.43, "above_valence_edge_in_r2scan_ev": 3.15}], "vertical_levels": [{"from_charge": "+1", "to_charge": "0", "above_valence_edge_in_hse06_ev": 2.13, "below_conduction_edge_in_hse06_ev": 3.31}, {"from_charge": "0", "to_charge": "+1", "above_valence_edge_in_hse06_ev": -0.35, "below_conduction_edge_in_hse06_ev": 5.78, "notes_on_hse06": ["Here it lies within the valence band."]}, {"from_charge": "0", "to_charge": "−1", "above_valence_edge_in_hse06_ev": 3.37, "below_conduction_edge_in_hse06_ev": 2.06}, {"from_charge": "−1", "to_charge": "0", "above_valence_edge_in_hse06_ev": 0.62, "below_conduction_edge_in_hse06_ev": 4.82}, {"from_charge": "−1", "to_charge": "−2", "above_valence_edge_in_hse06_ev": 5.69, "below_conduction_edge_in_hse06_ev": -0.25, "notes_on_hse06": ["Here it lies within the conduction band."]}, {"from_charge": "−2", "to_charge": "−1", "above_valence_edge_in_hse06_ev": 1.88, "below_conduction_edge_in_hse06_ev": 3.56}, {"from_charge": "−2", "to_charge": "−3", "above_valence_edge_in_hse06_ev": 6.06, "below_conduction_edge_in_hse06_ev": -0.62, "notes_on_hse06": ["Here it lies within the conduction band."]}, {"from_charge": "−3", "to_charge": "−2", "above_valence_edge_in_hse06_ev": 2.43, "below_conduction_edge_in_hse06_ev": 3.0}], "u_by_charge_in_hse06_ev": {"0": 1.1, "−1": 1.81, "−2": 0.32}, "states_in_hse06": [{"charge": "+1", "unpaired_electrons": 0, "carriers": "on or beside the defect", "lowest_of_the_charges_tried_at_fermi_levels": "below 0.78 eV", "formation_energy_in_r2scan_ev": 7.6, "correction_included_in_hse06_ev": 0.4, "bonds_of_the_added_Pt": "O at 1.82, O at 1.85, O at 1.97, O at 2.02 Å", "other_minima": [{"uncorrected_energy_over_this_in_hse06_ev": 0.01, "unpaired_electrons": 2}, {"uncorrected_energy_over_this_in_hse06_ev": 0.13, "unpaired_electrons": 0}, {"uncorrected_energy_over_this_in_hse06_ev": 0.13, "unpaired_electrons": 2}], "unpaired_electrons_tried_in_either_method": [0, 2, 4], "starts": {"HSE06": 4, "r²SCAN": 22}, "largest_force_ev_per_angstrom": 0.02, "relaxed_positions_of_atoms_that_moved_over_0.15_angstrom": {"Al11": [8.69, 5.7, 2.27], "Al12": [10.1, 0.52, 0.5], "Al14": [7.29, 9.33, 1.35], "Al20": [6.58, 4.66, 0.97], "Al34": [7.45, 2.07, 1.93], "O57": [9.06, 9.21, 0.65], "O58": [5.8, 8.37, 1.37], "O73": [9.83, 6.4, 1.18], "O78": [4.98, 5.66, 0.26], "O84": [8.42, 4.02, 1.8], "O87": [7.98, 8.88, 3.14], "O90": [7.43, 10.06, 5.21], "O94": [6.58, 0.5, 1.93], "O105": [10.24, 0.36, 2.42], "Pt110": [8.76, 10.41, 3.72]}}, {"charge": "0", "unpaired_electrons": 1, "carriers": "on or beside the defect", "lowest_of_the_charges_tried_at_fermi_levels": "above 0.78 eV and below 1.87 eV", "formation_energy_in_r2scan_ev": 7.75, "bonds_of_the_added_Pt": "O at 1.94, O at 2.02, O at 2.04, O at 2.09, O at 2.30 Å", "atoms_with_most_spin": [{"atom": "Pt110", "spin": 0.68}, {"atom": "O94", "spin": 0.22, "from_the_added_atom_angstrom": 2.3, "bonds": "Al at 1.84, Al at 1.89, Al at 1.98, Pt at 2.30 Å"}], "unpaired_electrons_tried_in_either_method": [1, 3], "starts": {"HSE06": 3, "r²SCAN": 12}, "largest_force_ev_per_angstrom": 0.01, "relaxed_positions_of_atoms_that_moved_over_0.15_angstrom": {"Al12": [10.13, 0.53, 0.5], "O53": [8.4, 1.93, 3.68], "O90": [7.38, 9.9, 5.18], "O105": [10.19, 0.24, 2.32], "Pt110": [8.6, 10.23, 3.61]}}, {"charge": "−1", "unpaired_electrons": 0, "carriers": "on or beside the defect", "lowest_of_the_charges_tried_at_fermi_levels": "above 1.87 eV and below 3.69 eV", "formation_energy_in_r2scan_ev": 8.97, "correction_included_in_hse06_ev": -0.01, "bonds_of_the_added_Pt": "O at 1.94, O at 2.03, O at 2.14, O at 2.22 Å", "other_minima": [{"uncorrected_energy_over_this_in_hse06_ev": 0.91, "unpaired_electrons": 2}], "unpaired_electrons_tried_in_either_method": [0, 2], "starts": {"HSE06": 4, "r²SCAN": 19}, "largest_force_ev_per_angstrom": 0.02, "relaxed_positions_of_atoms_that_moved_over_0.15_angstrom": {"Al11": [8.58, 6.45, 2.37], "Al20": [7.14, 4.45, 1.23], "Al30": [1.5, 9.85, 2.73], "Al34": [7.55, 1.76, 2.15], "O49": [10.43, 3.47, 5.22], "O53": [8.41, 1.94, 3.69], "O84": [8.7, 4.35, 1.98], "O86": [8.75, 1.88, 0.86], "O87": [8.24, 8.28, 2.63], "O90": [7.42, 9.86, 5.19], "O94": [6.6, 0.31, 1.96], "O96": [2.25, 1.24, 2.31], "O105": [10.28, 0.25, 2.34], "O108": [6.29, 3.0, 1.78], "Pt110": [8.76, 10.16, 3.7]}}, {"charge": "−2", "unpaired_electrons": 1, "carriers": "on or beside the defect", "lowest_of_the_charges_tried_at_fermi_levels": "above 3.69 eV and below 4.01 eV", "formation_energy_in_r2scan_ev": 11.75, "correction_included_in_hse06_ev": 0.45, "bonds_of_the_added_Pt": "O at 1.96, O at 2.04, O at 2.34 Å", "atoms_with_most_spin": [{"atom": "Pt110", "spin": 0.74}, {"atom": "O53", "spin": 0.16, "from_the_added_atom_angstrom": 2.3, "bonds": "Al at 1.72, Al at 1.73, Pt at 2.34 Å"}], "unpaired_electrons_tried_in_either_method": [1, 3], "starts": {"HSE06": 2, "r²SCAN": 12}, "largest_force_ev_per_angstrom": 0.016, "relaxed_positions_of_atoms_that_moved_over_0.15_angstrom": {"Al2": [8.13, 6.27, 5.16], "Al7": [-0.16, 8.13, 1.16], "Al9": [8.69, 3.12, 5.05], "Al11": [8.62, 6.15, 2.22], "Al14": [7.36, 9.1, 1.22], "Al20": [7.03, 4.36, 1.17], "Al30": [1.5, 9.84, 2.73], "Al34": [7.52, 1.7, 2.16], "Al36": [4.92, 9.92, 2.29], "Al37": [0.72, 5.82, 0.07], "Al38": [6.3, 8.61, 5.13], "O46": [4.59, 1.34, 3.47], "O47": [7.72, 4.6, 5.45], "O48": [6.77, 5.78, 2.14], "O53": [8.06, 2.23, 3.7], "O57": [9.16, 9.5, 0.37], "O73": [10.11, 6.28, 1.29], "O80": [6.83, 10.01, 10.41], "O84": [8.64, 4.32, 1.86], "O85": [2.27, 5.5, 0.89], "O86": [8.76, 1.88, 0.91], "O87": [8.41, 7.88, 1.9], "O90": [7.38, 9.93, 5.26], "O94": [6.67, 0.19, 1.96], "O96": [2.31, 1.25, 2.3], "O105": [10.36, 0.37, 2.47], "O108": [6.2, 2.91, 1.7], "Pt110": [8.9, 10.37, 3.96]}}, {"charge": "−3", "unpaired_electrons": 0, "carriers": "on or beside the defect", "lowest_of_the_charges_tried_at_fermi_levels": "above 4.01 eV", "formation_energy_in_r2scan_ev": 14.9, "correction_included_in_hse06_ev": 1.32, "bonds_of_the_added_Pt": "O at 1.96, O at 2.04, Al at 2.49 Å", "unpaired_electrons_tried_in_either_method": [0, 2], "starts": {"HSE06": 2, "r²SCAN": 14}, "largest_force_ev_per_angstrom": 0.01, "relaxed_positions_of_atoms_that_moved_over_0.15_angstrom": {"Al2": [8.07, 6.35, 5.12], "Al4": [5.66, 6.07, 3.37], "Al7": [-0.16, 8.14, 1.18], "Al9": [8.38, 3.18, 4.94], "Al11": [8.64, 6.1, 2.17], "Al12": [10.12, 0.67, 0.84], "Al14": [7.41, 9.13, 1.16], "Al15": [2.48, 2.75, 1.51], "Al16": [3.51, 8.2, 3.75], "Al19": [0.97, 3.78, 3.93], "Al20": [7.04, 4.24, 1.21], "Al27": [8.37, 0.38, 6.25], "Al30": [1.56, 9.9, 2.73], "Al32": [5.25, 2.99, 3.28], "Al33": [5.94, 4.53, 5.86], "Al34": [7.5, 1.6, 2.42], "Al36": [4.93, 9.73, 2.13], "Al37": [0.77, 5.81, 0.17], "Al38": [6.23, 8.71, 5.1], "Al43": [2.92, 1.3, 4.12], "O44": [5.39, 4.52, 4.18], "O45": [2.21, 9.89, 4.51], "O46": [4.59, 1.63, 4.11], "O47": [7.65, 4.73, 5.53], "O48": [6.8, 5.72, 2.15], "O49": [9.97, 3.67, 4.69], "O52": [3.21, 9.08, 2.24], "O53": [7.16, 2.6, 3.84], "O55": [9.81, 0.77, 8.87], "O56": [4.88, 5.7, 6.42], "O57": [9.17, 9.6, 0.39], "O58": [5.71, 8.3, 1.29], "O61": [0.91, 3.42, 2.19], "O62": [7.17, 4.97, 10.37], "O66": [8.37, 2.13, 6.33], "O71": [3.57, 3.74, 2.58], "O73": [10.27, 6.27, 1.47], "O75": [7.15, 5.82, 8.17], "O80": [6.84, 9.99, 10.35], "O84": [8.69, 4.31, 1.85], "O85": [2.34, 5.49, 0.95], "O86": [8.72, 1.89, 1.15], "O87": [8.43, 7.78, 1.64], "O90": [7.4, 9.96, 5.18], "O93": [2.06, 2.7, 4.89], "O94": [6.6, 0.14, 1.92], "O95": [0.38, 2.13, 0.06], "O96": [2.51, 1.24, 2.4], "O99": [5.0, 9.09, 3.92], "O105": [10.48, 0.49, 2.57], "O106": [4.35, 0.24, 0.35], "O107": [6.6, 7.08, 4.44], "O108": [6.11, 2.85, 1.69], "Pt110": [8.94, 10.39, 3.92]}}]}